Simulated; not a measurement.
{"formula": "PbMnCr2O8", "space_group": "C2/m", "property": "magnetic ground state among collinear orders", "method": {"name": "r²SCAN+U (U = 1.7 eV on Mn and 1 eV on Cr)", "program": "dft", "known_error": "On oxides and halides with a U in our tests, it told rightly whether a magnet has a net moment or is an antiferromagnet in 158 of 184, missed measured ordered moments by 0.3 μB on average, and gave an order to 10 of 11 that really have none. Its competing phases and elements may have used any of our builds. Put on one zero, their energies agreed within 0.13 meV per atom in nine of ten, but about one magnetic run in fifty ended in another state."}, "notes": ["The moments are spins alone, and a site's is that within a sphere whose radius is about 0.4 of its atom's shortest bond.", "A label such as O1 counts that element's sites, in the structure's order.", "The values with spin–orbit coupling rest on a further run, with no atom moved and the spins started along c. All the others leave it out.", "In our tests on oxides, the gap in r²SCAN with a U missed measured ones by 0.5 eV on average, and was about as often too wide as too narrow."], "caution": "Some of these results are doubtful; see the notes after them.", "values": {"magnetic_order": "antiferromagnetic", "kind_of_order_is_decided_in_this_method": true, "net_moment_μB_per_formula_unit": 0.0, "site_moments_μB": {"Mn": [4.05, -4.05], "O1": [0.04, -0.04]}, "with_spin_orbit": {"sizes_of_spin_moments_μB": {"Mn": 4.04}}, "without_it_on_the_same_k_points": {"sizes_of_spin_moments_μB": {"Mn": 4.04}}, "list_of_orders": [{"order": "the ground state's order (spins opposed in all of the Mn–Mn pairs at 5.14 Å and none at 7.30 Å)", "energy_meV_per_magnetic_atom": -2.5}, {"order": "spins opposed in all of the Mn–Mn pairs at 5.14 Å and all at 7.30 Å", "energy_meV_per_magnetic_atom": -2.4}, {"order": "parallel spins", "energy_meV_per_magnetic_atom": 0}, {"order": "spins opposed in none of the Mn–Mn pairs at 5.14 Å and all at 7.30 Å", "energy_meV_per_magnetic_atom": 0.3}]}, "structure": {"cell": {"a": 8.597, "b": 5.638, "c": 7.299, "beta": 92.15}, "sites": [["Pb", "2a", 0, 0, 0], ["Mn", "2c", 0, 0, 0.5], ["Cr", "4i", 0.3677, 0, 0.7276], ["O", "4i", 0.2372, 0, 0.5617], ["O", "4i", 0.2875, 0, 0.9262], ["O", "8j", 0.0239, 0.2551, 0.287]], "relaxed_in": "r²SCAN+U (U = 1.7 eV on Mn and 1 eV on Cr)", "starting_structure": "a calculated one from the Alexandria database"}, "ground_state": {"method": "r²SCAN+U", "program": "dft", "energy_above_hull_meV_per_atom": 44}, "notes_on_the_results": {"notes": ["By their coarse meshes of k-points, the list's energies can be several meV off.", "Spins are opposed in all of the Mn–Mn pairs at 5.14 Å and in none at 5.64 Å. The spins form alternating (100) layers, 4.3 Å apart.", "This is the lowest state found from six collinear starts. The list's distances and energies, per Mn, are from rougher runs with fewer k-points, on the structure relaxed from parallel spins. With the full k-points, and relaxed only where that promised a gain, this state lies 2.5 meV per Mn below parallel spins. Relaxing this order promised next to no gain, so its structure is the one to which the parallel start relaxed. The list leaves out further states, from +0.5 up."]}}